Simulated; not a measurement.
{"formula": "C6H12Br2N4NiO2", "space_group": "P2_1/c", "property": "magnetic ground state among collinear orders", "method": {"name": "r²SCAN+rVV10", "program": "dft", "known_error": "On insulators without a U in our tests, it told rightly whether a magnet has a net moment or is an antiferromagnet in 124 of 135, missed measured ordered moments by 0.4 μB on average, and gave an order to 9 of 22 that really have none. Its competing phases and elements may have used any of our builds. Put on one zero, their energies agreed within 0.13 meV per atom in nine of ten, but about one magnetic run in fifty ended in another state."}, "notes": ["The moments are spins alone, and a site's is that within a sphere whose radius is about 0.4 of its atom's shortest bond.", "A label such as N1 counts that element's sites, in the structure's order.", "Without a U, the gap in r²SCAN+rVV10 of a compound with moments on an open d shell can be several times too narrow."], "caution": "Some of these results are doubtful; see the notes after them.", "structure": {"cell": {"a": 7.644, "b": 9.387, "c": 8.252, "beta": 95.86}, "sites": [["Ni", "2a", 0, 0, 0], ["C", "4e", 0.3277, 0.0179, 0.2463], ["C", "4e", 0.356, 0.1403, 0.0287], ["C", "4e", 0.4945, 0.0715, 0.2625], ["O", "4e", 0.0891, 0.0241, 0.7718], ["N", "4e", 0.2424, 0.0612, 0.0996], ["N", "4e", 0.4905, 0.6493, 0.3762], ["H", "4e", 0.0355, 0.0999, 0.702], ["H", "4e", 0.0775, 0.5621, 0.205], ["H", "4e", 0.2643, 0.5495, 0.8285], ["H", "4e", 0.3322, 0.1902, 0.9109], ["H", "4e", 0.3784, 0.6959, 0.4079], ["H", "4e", 0.3976, 0.5608, 0.1437], ["Br", "4e", 0.1013, 0.7364, 0.0111]], "relaxed_in": "r²SCAN+rVV10", "starting_structure": "a measured one from the Crystallography Open Database"}, "values": {"magnetic_order": "antiferromagnetic", "kind_of_order_is_decided_in_this_method": true, "net_moment_μB_per_formula_unit": 0.0, "site_moments_μB": {"Ni": [1.62, -1.62], "N1": [0.03, -0.03], "Br": [0.04, -0.04]}, "list_of_orders": [{"order": "the ground state's order (spins opposed in all of the Ni–Ni pairs at 6.25 Å and none at 7.64 Å)", "energy_meV_per_magnetic_atom": -2.2}, {"order": "spins opposed in all of the Ni–Ni pairs at 6.25 Å and all at 7.64 Å", "energy_meV_per_magnetic_atom": -2.1}, {"order": "spins opposed in half of the Ni–Ni pairs at 6.25 Å and none at 7.64 Å", "energy_meV_per_magnetic_atom": -1.2}, {"order": "spins opposed in half of the Ni–Ni pairs at 6.25 Å and all at 7.64 Å", "energy_meV_per_magnetic_atom": -1.1}, {"order": "parallel spins", "energy_meV_per_magnetic_atom": 0}]}, "ground_state": {"method": "r²SCAN+rVV10", "program": "dft", "energy_above_hull_meV_per_atom": 145}, "notes_on_the_results": {"notes": ["By their coarse meshes of k-points, the list's energies can be several meV off.", "Spins are opposed in all of the Ni–Ni pairs at 6.25 Å and in none at 7.64 Å. The spins form alternating (010) layers, 4.7 Å apart. With its spins parallel, the net moment is 2.00 μB per formula unit, which counts the spin outside the spheres too.", "This is the lowest state found from seven collinear starts. The list's distances and energies, per Ni, are from rougher runs with fewer k-points, on the structure relaxed from parallel spins. With the full k-points, and relaxed only where that promised a gain, this state lies 2.2 meV per Ni below parallel spins. Relaxing this order promised next to no gain, so its structure is the one to which the parallel start relaxed. The list leaves out further states, from −0.1 up."]}}